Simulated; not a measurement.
{"formula": "HfTaAlC", "space_group": "P-6m2", "property": "orbital make-up of the electronic states", "method": {"name": "r²SCAN, with Löwdin's projections of the states", "program": "our DFT code", "known_error": "In our tests on 61 crystals, our DFT code and VASP agreed within 0.05 eV on a centre and 1 point on a share nine times in ten, but another choice of orbitals often changes a share by 10 to 60% of itself, and typically moves a centre by 0.1 eV, or by 0.3 for an early metal's d and 0.7 for a metal's p."}, "notes": ["Our DFT code projects the states on free atoms' orbitals, made orthogonal by Löwdin's method, and our own script averages over energy, so counts and shares are approximate.", "A shell's centre is the mean energy of the middle 80% of its filled states, over all its element's atoms, and its marks are the means around their 10% and 90% points. Its count includes its share of the bonds, so a formally empty shell has one too.", "Energies are from the Fermi level, and states are counted down to −17 eV. A shell may have gaps between its marks, so its centre is a mean and needn't be a level. Weight in a distant band can pull a mark far out, and the centre too.", "Densities of states are of both spins, and are converged to about 5%, except beside narrow peaks and in dips. Those at the Fermi level are averaged over about 0.1 eV, so beside a steep edge they take in its tail.", "The rest of the states lies in shells that aren't named, such as most elements' outer s, or in no orbital, as between the atoms. Most metals' empty p shells aren't projected on, so their neighbours' counts and shares take in part of that weight.", "These states are calculated without spin–orbit coupling, which would split Hf 5d and Ta 5d."], "structure": {"cell": {"a": 3.155, "c": 14.146}, "sites": [["Hf", "2g", 0, 0, 0.3344], ["Ta", "2h", "1/3", "2/3", 0.1555], ["Al", "1a", 0, 0, 0], ["Al", "1d", "1/3", "2/3", 0.5], ["C", "2i", "2/3", "1/3", 0.2421]], "relaxed_in": "r²SCAN", "starting_structure": "a calculated one, made by putting other elements into a structure from the Materials Project or the Crystallography Open Database and relaxing it with the learned potential PET-OMat"}, "values": {"filled_shells": {"Hf 5d": {"electrons_per_atom": 3.0, "centre_eV": -3.13, "lower_mark_eV": null, "upper_mark_eV": -0.7}, "Ta 5d": {"electrons_per_atom": 3.9, "centre_eV": -3.29, "lower_mark_eV": null, "upper_mark_eV": -0.9}, "Al 3p": {"electrons_per_atom": 2.2, "centre_eV": -3.0, "lower_mark_eV": -6.8, "upper_mark_eV": -1.1}, "C 2p": {"electrons_per_atom": 3.3, "centre_eV": -4.46, "lower_mark_eV": -6.3, "upper_mark_eV": -2.9}}, "states_at_the_fermi_level_per_eV_per_atom": 0.33, "mean_states_per_eV_per_atom_in_ranges_from_the_fermi_level": {"−1.5 to 0 eV": 0.39, "−0.3 to 0 eV": 0.25, "0 to 0.3 eV": 0.37, "0 to 1.5 eV": 0.38}, "shares_at_the_fermi_level_percent": {"Hf 5d": 48, "Ta 5d": 30, "Al 3p": 12, "C 2p": 4, "the rest": 6}, "states_at_the_fermi_level_per_eV_per_atom_of_its_element": {"Hf 5d": 0.63, "Ta 5d": 0.39, "Al 3p": 0.15, "C 2p": 0.05}}, "ground_state": {"method": "r²SCAN", "program": "our DFT code", "energy_above_hull_meV_per_atom": 33, "magnetic_order": "none"}, "notes_on_the_results": {"notes": ["Part of Hf 5d lies far down, among the s bands, which pull its lower mark down to −8.4 eV, so that isn't given as a value.", "Part of Ta 5d lies far down, among the s bands, which pull its lower mark down to −7.8 eV, so that isn't given as a value.", "Within 1.5 eV of the Fermi level the density of states, per eV and atom and averaged over about 0.1 eV, is highest (0.72) at −1.15 eV. It stays above half of that from −1.63 to −0.88 eV, which reaches beyond those 1.5 eV. Within 1.5 eV of the Fermi level it is lowest (0.19) at −0.35 eV."]}, "run_times": {"this_property": ["Our DFT code, r²SCAN single point with density of states (8 atoms, 507 k-points, 2,880-point k-mesh for the density of states): 54 s on 4 vCPUs (AMD EPYC)."]}}